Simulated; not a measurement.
{"series": "The residual resistivity of RuAl (CsCl type) with W on sites of Al", "what_changes": "their number", "about": "These values are gathered from the members' own records, and the series may have further members that aren't given here. A pair of members is compared in the methods that have both. The methods disagree on it if two put it in opposite orders, each by more than any stated margin, and it's otherwise too close to tell if one is within that margin. Signs are counted likewise. A percentage is null where the mean size is within the margin. Agreement between methods doesn't show that they're right.", "quantities": [{"quantity": "the residual resistivity, in µΩ·cm", "methods_and_checks": ["The Kubo–Greenwood formula on plane-wave DFT in VASP, with our own extrapolation from an added scattering rate η to none, in three random supercells of about 200 sites, with their atoms at rest after relaxations by a learned potential and then PBEsol. The cells' scatter leaves a value unsure by several per cent or more, in all the methods alike, so close members' order is unsure. We didn't calculate whether a crystal would hold so much disorder. We compared about 680 of our results with about 3 defects for each 100 sites, in PBEsol, with the dilute limit by another method and program, which they needn't match exactly. In hosts with ample carriers, about 530 defects with no spin gave a median of 0.99 times that limit, with four fifths between 0.78 and 1.22 times, and all between 0.3 and 2.5. Another 70 weak scatterers, whose limit is under 5 µΩ·cm, gave 0.8 to 2.3 times, and 34 that were run with spin 0.2 to 1.9. In semimetals and other hosts with few carriers, 46 gave 0.1 to 3.3 times. That leaves out the cases that we call unresolved and ten whose guests lay in another place, and no larger amount was compared. The functionals share these errors, so their spread is no bound on them. This method narrowly passed its lab check on crystals. r²SCAN (or PBEsol, for three with moments) was off by a factor of 1.32 on average, where our limit for passing is 1.35, against the measured residual resistivities of 21 crystals with 2 to 26% of vacancies or solutes. It gave 0.6 to 1.3 times the measured value, but 3.5 times for one nitride whose perfect crystal is unstable. It put in the right order all ten pairs that differ only in amount, and whose measured values differ by over 20%. None had interstitials or exchanged atoms, and none was of NiAl, TiN, Ru, Mo, Rh or Ir."], "members": [{"member": "2.8 for each 100 of all its sites, which is 6% of its Al sites", "r²SCAN": 13.4, "PBEsol": 13.4, "LDA": 13.5}, {"member": "6.1 for each 100 of all its sites, which is 12% of its Al sites", "r²SCAN": 31.7, "PBEsol": 32.6, "LDA": 32.9}, {"member": "11.8 for each 100 of all its sites, which is 24% of its Al sites", "r²SCAN": 134.0, "PBEsol": 122.0, "LDA": 122.0}], "agreement": {"margin": 2.0, "all methods": {"on_each_member's_sign": {"agree": 3, "disagree": 0}, "on_each_pair's_order": {"agree": 3, "disagree": 0}}, "PBEsol against r²SCAN": {"on_each_member's_sign": {"agree": 3, "disagree": 0}, "on_each_pair's_order": {"agree": 3, "disagree": 0}, "mean_difference": -3.7, "mean_absolute_difference_as_percent_of_the_mean_size": 7.2, "mean_absolute_difference_in_changes_between_members_as_percent_of_their_mean_size": 10.7}, "LDA against r²SCAN": {"on_each_member's_sign": {"agree": 3, "disagree": 0}, "on_each_pair's_order": {"agree": 3, "disagree": 0}, "mean_difference": -3.57, "mean_absolute_difference_as_percent_of_the_mean_size": 7.4, "mean_absolute_difference_in_changes_between_members_as_percent_of_their_mean_size": 10.9}}}]}